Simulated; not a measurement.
{"material": "amorphous SiO₂/largely crystalline HfO₂ with an oxide layer of 75% U and 25% B", "family": "dipole layers between amorphous silica and largely crystalline hafnia", "design": {"dopant": "U", "codopant": "B", "share": 25}, "added_cations_1e14_per_cm2": {"B": 1.81, "U": 5.44}, "method": "Learned potentials made this structure. NEP89 quenched the two films, and PET-MAD relaxed them, and then, with every mass set to 25 u, melted the middle of the stack at 5000 K, held it at 3200 K for 4.5 ps, cooled it to 1400 K in 9 ps and then to 100 K, and relaxed it. r²SCAN at 500 eV (PAW, Γ point, dipole correction) then relaxed it for up to 12 steps, towards 0.12 eV/Å. Atoms tagged 0 stayed where the potentials put them, and those tagged 2 moved as one body. The undoped stacks' and crystalline oxides' values were calculated beforehand in the DFT code, with the same PAW files. A threshold shift is the vacuum step of a blank, which is the same stack with a layer of HfO₂, less this stack's.", "check_against_measurements": "This method missed its check: for six elements, differences between mean shifts were 0.32 V off, where 0.25 was allowed and predicting no change gives 0.44. That supports a large change's direction, and not its size. The other quantities are unchecked. No measured shift was compared for B. No measured shift was compared for U.", "limits": "There is no silicon channel, gate metal or fixed charge, and the layer was put at the interface by hand. The potentials have no explicit long-range electrostatics. PET-MAD's energies favour large dipoles more than r²SCAN's do, so it probably exaggerates differences between layers. The slab's free faces can set its gap. The melt's height is fixed by an assumed volume for each oxide, which the added thickness mostly repeats.", "note": "This is one small glass. Its step scatters from glass to glass by 0.6 to 1.2 V, depending on the layer, so only the mean of many is a prediction. A state's shares are as the DFT code divides it among the atoms, and another division would give other shares.", "zero_of_the_shifts": "The blank only adds HfO₂ to HfO₂, which should shift nothing, yet its vacuum step lies 0.26 ± 0.05 V from that of the stack with no layer, for an unknown cause. So the zero of these shifts is unsure by about that much, and those from the blank were mostly more negative than the measured ones.", "threshold_shift_of_all_cells_V": {"mean": -0.336, "standard_error": 0.064, "cells": 117, "mean_from_the_stack_with_no_layer": -0.076}, "r2SCAN": {"vacuum_step_hafnia_less_silica_eV": -1.136, "slab_gap_eV": 1.807, "highest_filled_state_shares": {"O": 0.95, "Si": 0.0, "Hf": 0.05, "U": 0.0, "B": 0.0}, "lowest_empty_state_shares": {"O": 0.1, "Si": 0.0, "Hf": 0.0, "U": 0.9, "B": 0.0}, "threshold_shift_V": -0.253, "largest_force_left_eV_per_angstrom": 1.109, "dopants": {"B": {"effective_coordination_number": 2.92, "oxygen_bond_angstrom": 1.373, "share_of_its_oxygens_on_Si": 0.67, "share_of_its_oxygens_on_Hf": 0.17}, "U": {"effective_coordination_number": 3.76, "oxygen_bond_angstrom": 1.941, "share_of_its_oxygens_on_Si": 0.1, "share_of_its_oxygens_on_Hf": 0.33}}, "Si_O_Si_bridges": 45, "oxygens_on_one_Si": 6, "O_O_bonds": 0}, "structure_from_the_learned_potentials": {"cell_angstrom": [10.5, 10.5, 30.0], "elements": "O O O Si O O Si Si O O O O O O Si O O Si Si O O O Si O O Si Si Si Si O O O Si Si O O O O O O O O O Si O Si O O O O O O Si Si Si O Si O Si O Si O O Si O Si Si O O O O O O O Hf O O O Hf O O O Hf O O O O Hf Hf Hf O Hf Hf Hf O Hf Hf O Hf O Hf Hf O O O Hf Hf O O O O O Hf O O O Hf O O O Hf Hf O Hf O Hf Hf O O O O O O O O O Hf O O O O O O O O O U O O U U U O O O U O O O B U O O O O O O O O O B O O", "tags": "00101011101100111000011000001111010101111000110011001100011111110000110021212221121112122211212111211121221221111212221222212111111222112222121211111111111111111111111111111", "positions_angstrom": [[1.993, 1.491, 8.864], [4.124, 2.274, 7.467], [1.961, 9.566, 11.996], [9.264, 4.665, 5.943], [8.605, 0.278, 10.632], [5.684, 2.677, 5.436], [4.824, 10.094, 9.494], [3.969, 4.081, 11.237], [8.541, 8.48, 9.672], [8.797, 4.752, 7.497], [7.446, 8.747, 12.022], [0.315, 5.756, 9.713], [2.145, 7.383, 7.927], [10.11, 0.345, 8.619], [6.607, 5.512, 10.371], [9.975, 9.126, 12.253], [3.429, 3.658, 9.733], [0.971, 0.713, 7.856], [4.201, 2.12, 5.861], [4.209, 0.537, 5.499], [8.827, 8.846, 5.952], [4.067, 2.679, 12.068], [8.785, 10.055, 9.174], [0.707, 1.694, 6.574], [6.186, 9.282, 5.932], [2.077, 8.446, 6.694], [9.853, 7.606, 6.262], [4.667, 9.713, 6.32], [4.925, 1.339, 11.745], [3.728, 7.726, 12.574], [8.19, 5.733, 10.744], [6.597, 4.674, 8.981], [0.854, 7.152, 8.892], [9.609, 4.923, 10.496], [7.365, 2.613, 7.566], [5.487, 4.746, 11.253], [4.688, 10.034, 7.908], [3.771, 9.115, 10.238], [1.293, 7.192, 18.026], [0.832, 8.308, 10.021], [4.401, 10.44, 12.396], [10.065, 7.369, 7.888], [2.804, 2.816, 5.288], [7.881, 3.848, 8.484], [4.774, 1.104, 10.119], [8.597, 9.918, 12.045], [1.689, 9.894, 7.299], [1.978, 3.761, 7.565], [10.033, 4.464, 12.009], [6.169, 7.061, 10.248], [3.549, 8.567, 6.019], [7.71, 10.076, 7.956], [3.517, 9.19, 11.855], [2.605, 6.511, 12.889], [2.926, 2.761, 8.434], [8.186, 3.61, 5.27], [1.425, 3.113, 6.18], [6.258, 9.574, 9.933], [9.061, 4.273, 13.329], [10.345, 4.708, 17.04], [7.114, 8.345, 10.477], [8.837, 8.043, 17.587], [6.439, 1.617, 12.228], [0.814, 8.498, 11.64], [9.304, 6.249, 5.526], [7.235, 2.443, 5.944], [7.643, 9.903, 6.345], [7.726, 0.898, 5.653], [8.986, 3.606, 9.683], [3.05, 5.173, 12.025], [0.268, 4.088, 5.609], [0.856, 7.983, 5.711], [8.294, 4.858, 24.678], [9.415, 8.443, 21.006], [1.75, 3.106, 24.302], [9.406, 1.311, 21.06], [8.292, 1.359, 24.674], [0.278, 10.107, 22.917], [9.665, 8.356, 23.203], [1.284, 2.992, 19.036], [4.149, 8.41, 21.002], [0.276, 3.108, 22.915], [5.472, 8.318, 19.337], [9.742, 9.843, 15.824], [8.22, 5.182, 16.107], [3.001, 10.114, 22.719], [9.6, 6.497, 19.324], [1.75, 10.107, 24.304], [1.751, 6.605, 24.298], [7.001, 6.606, 24.306], [4.043, 3.208, 19.113], [2.659, 3.15, 20.532], [4.417, 8.358, 23.2], [2.651, 10.092, 20.549], [3.045, 8.358, 24.67], [7.966, 10.13, 20.624], [8.065, 6.583, 20.622], [2.731, 4.839, 17.09], [6.997, 3.106, 24.303], [5.091, 1.629, 17.336], [7.996, 3.118, 20.67], [10.483, 4.646, 19.045], [0.602, 1.357, 24.73], [4.114, 1.318, 20.992], [3.045, 4.856, 24.668], [9.664, 1.357, 23.203], [0.109, 1.353, 19.38], [5.853, 8.36, 24.73], [5.526, 3.105, 22.912], [7.201, 7.732, 15.24], [1.203, 10.117, 19.043], [8.233, 2.893, 13.121], [5.424, 1.465, 19.431], [3.003, 6.608, 22.714], [3.962, 10.085, 18.917], [5.529, 6.608, 22.916], [4.412, 1.356, 23.203], [0.604, 4.859, 24.728], [6.879, 4.897, 20.941], [8.252, 10.107, 22.719], [7.0, 10.107, 24.302], [9.662, 4.857, 23.203], [8.295, 8.357, 24.676], [5.463, 4.876, 19.471], [0.604, 8.354, 24.729], [2.809, 6.642, 20.6], [0.004, 8.396, 19.197], [6.867, 1.345, 20.93], [1.409, 0.358, 14.177], [1.612, 1.339, 20.851], [5.588, 8.705, 17.272], [8.251, 6.607, 22.72], [0.279, 6.606, 22.908], [5.852, 4.856, 24.727], [10.321, 1.546, 17.194], [1.625, 5.054, 20.342], [4.416, 4.856, 23.198], [5.851, 1.356, 24.729], [2.998, 3.102, 22.715], [3.043, 1.358, 24.678], [4.124, 4.92, 21.068], [8.248, 3.11, 22.718], [5.614, 4.522, 17.353], [5.531, 10.108, 22.91], [7.151, 0.374, 16.15], [1.581, 8.234, 20.61], [4.176, 10.252, 16.726], [4.014, 6.682, 18.961], [2.44, 0.828, 16.794], [2.728, 6.697, 16.612], [7.919, 9.435, 16.855], [0.619, 0.874, 15.672], [9.254, 3.037, 19.113], [8.023, 5.503, 13.474], [2.784, 8.58, 16.21], [6.596, 5.982, 14.974], [6.542, 3.136, 19.24], [8.357, 0.552, 13.176], [4.63, 6.315, 15.833], [7.653, 1.708, 12.844], [4.403, 3.533, 16.355], [9.901, 4.154, 14.742], [1.189, 7.061, 12.276], [6.552, 10.18, 19.063], [2.371, 6.261, 14.457], [3.25, 2.804, 15.217], [6.902, 8.364, 20.817], [9.192, 10.163, 18.964], [4.611, 10.475, 14.991], [6.594, 6.59, 19.105], [9.491, 4.696, 15.994], [5.833, 4.256, 14.686], [9.402, 4.744, 21.067]]}, "structure_after_r2SCAN": {"cell_angstrom": [10.5, 10.5, 30.0], "elements": "O O O Si O O Si Si O O O O O O Si O O Si Si O O O Si O O Si Si Si Si O O O Si Si O O O O O O O O O Si O Si O O O O O O Si Si Si O Si O Si O Si O O Si O Si Si O O O O O O O Hf O O O Hf O O O Hf O O O O Hf Hf Hf O Hf Hf Hf O Hf Hf O Hf O Hf Hf O O O Hf Hf O O O O O Hf O O O Hf O O O Hf Hf O Hf O Hf Hf O O O O O O O O O Hf O O O O O O O O O U O O U U U O O O U O O O B U O O O O O O O O O B O O", "tags": "00101011101100111000011000001111010101111000110011001100011111110000110021212221121112122211212111211121221221111212221222212111111222112222121211111111111111111111111111111", "positions_angstrom": [[1.993, 1.491, 8.864], [4.124, 2.274, 7.467], [1.923, 9.593, 12.088], [9.264, 4.665, 5.943], [8.589, 0.26, 10.632], [5.684, 2.677, 5.436], [4.837, 10.154, 9.483], [4.019, 4.091, 11.193], [8.54, 8.475, 9.661], [8.797, 4.752, 7.497], [7.446, 8.709, 12.017], [0.344, 5.731, 9.666], [2.145, 7.383, 7.927], [10.11, 0.345, 8.619], [6.67, 5.47, 10.395], [9.954, 9.083, 12.266], [3.471, 3.658, 9.704], [0.971, 0.713, 7.856], [4.201, 2.12, 5.861], [4.209, 0.537, 5.499], [8.827, 8.846, 5.952], [4.081, 2.713, 12.051], [8.788, 10.052, 9.168], [0.707, 1.694, 6.574], [6.186, 9.282, 5.932], [2.077, 8.446, 6.694], [9.853, 7.606, 6.262], [4.667, 9.713, 6.32], [4.985, 1.404, 11.737], [3.774, 7.808, 12.424], [8.256, 5.629, 10.794], [6.617, 4.68, 8.985], [0.854, 7.152, 8.892], [9.678, 4.849, 10.438], [7.365, 2.613, 7.566], [5.551, 4.698, 11.259], [4.688, 10.034, 7.908], [3.667, 9.3, 10.197], [2.091, 7.084, 18.275], [0.85, 8.273, 10.064], [4.371, 10.536, 12.375], [10.065, 7.369, 7.888], [2.804, 2.816, 5.288], [7.881, 3.848, 8.484], [4.922, 1.164, 10.106], [8.586, 9.89, 12.036], [1.689, 9.894, 7.299], [1.978, 3.761, 7.565], [10.252, 4.3, 11.865], [6.231, 7.007, 10.269], [3.549, 8.567, 6.019], [7.71, 10.076, 7.956], [3.484, 9.301, 11.815], [2.733, 6.561, 12.781], [2.926, 2.761, 8.434], [8.186, 3.61, 5.27], [1.425, 3.113, 6.18], [6.21, 9.51, 9.94], [9.386, 4.149, 13.24], [11.189, 4.986, 16.656], [7.119, 8.324, 10.468], [10.45, 8.613, 16.808], [6.479, 1.742, 12.264], [0.819, 8.487, 11.683], [9.304, 6.249, 5.526], [7.235, 2.443, 5.944], [7.643, 9.903, 6.345], [7.726, 0.898, 5.653], [9.011, 3.552, 9.639], [3.101, 5.233, 11.896], [0.268, 4.088, 5.609], [0.856, 7.983, 5.711], [8.988, 5.165, 24.236], [10.098, 8.747, 20.573], [2.444, 3.412, 23.86], [10.093, 1.606, 20.594], [8.986, 1.666, 24.232], [0.973, 10.414, 22.475], [10.359, 8.663, 22.762], [2.009, 3.351, 18.64], [4.818, 8.682, 20.552], [0.971, 3.415, 22.473], [6.137, 8.614, 18.94], [10.625, 10.608, 15.058], [8.904, 5.175, 16.043], [3.696, 10.42, 22.277], [10.113, 6.87, 18.778], [2.445, 10.413, 23.862], [2.445, 6.912, 23.856], [7.696, 6.913, 23.864], [4.751, 3.479, 18.611], [3.391, 3.435, 20.129], [5.111, 8.665, 22.759], [3.339, 10.401, 20.148], [3.739, 8.665, 24.228], [8.631, 10.43, 20.187], [8.718, 6.894, 20.189], [3.407, 4.988, 16.908], [7.692, 3.412, 23.861], [5.728, 1.84, 16.844], [8.702, 3.415, 20.211], [11.238, 5.067, 18.762], [1.296, 1.664, 24.288], [4.814, 1.634, 20.543], [3.739, 5.162, 24.227], [10.359, 1.663, 22.761], [0.84, 1.704, 18.95], [6.548, 8.667, 24.289], [6.221, 3.412, 22.471], [8.059, 7.79, 15.284], [1.874, 10.409, 18.664], [8.423, 2.857, 13.118], [6.13, 1.731, 18.991], [3.697, 6.915, 22.273], [4.596, 10.386, 18.491], [6.223, 6.915, 22.474], [5.106, 1.662, 22.761], [1.298, 5.166, 24.286], [7.57, 5.185, 20.509], [8.947, 10.414, 22.278], [7.694, 10.413, 23.861], [10.357, 5.164, 22.761], [8.989, 8.663, 24.234], [6.167, 5.178, 19.065], [1.298, 8.661, 24.287], [3.409, 6.93, 20.12], [0.753, 8.666, 18.884], [7.559, 1.654, 20.488], [1.663, 1.793, 13.309], [2.304, 1.662, 20.428], [6.098, 8.909, 16.871], [8.945, 6.913, 22.278], [0.973, 6.913, 22.467], [6.547, 5.163, 24.286], [11.24, 1.92, 16.773], [2.283, 5.25, 20.205], [5.11, 5.163, 22.757], [6.545, 1.663, 24.287], [3.692, 3.409, 22.274], [3.738, 1.665, 24.237], [4.81, 5.199, 20.608], [8.943, 3.417, 22.277], [6.308, 4.864, 16.954], [6.225, 10.414, 22.468], [8.192, 0.763, 16.034], [2.261, 8.595, 20.345], [4.812, 10.324, 16.294], [4.707, 6.912, 18.532], [3.043, 0.729, 15.853], [3.293, 6.806, 16.398], [9.232, 9.883, 16.318], [1.368, 1.855, 15.028], [10.003, 3.398, 18.69], [8.562, 5.511, 13.481], [3.232, 8.629, 16.065], [7.272, 6.106, 15.06], [7.241, 3.417, 18.792], [8.304, 0.504, 13.161], [5.148, 6.534, 15.454], [7.715, 1.722, 12.849], [5.013, 3.723, 16.121], [10.378, 3.971, 14.591], [1.233, 7.07, 12.35], [7.17, 10.445, 18.685], [2.696, 6.275, 14.366], [3.671, 3.086, 15.049], [7.582, 8.658, 20.409], [9.843, 10.431, 18.488], [5.585, 10.43, 14.664], [7.264, 6.893, 18.668], [10.176, 4.752, 15.816], [6.419, 4.431, 14.534], [10.092, 5.113, 20.603]]}, "run_times": ["melt and quench of 2 cells with the learned potential PET-MAD, 64 runs (173 atoms): 2,401 to 6,276 s each on 4 vCPUs (AMD EPYC, Intel Xeon).", "r²SCAN relaxation, 126 runs (173 atoms): 574 to 7,458 s each on 16 vCPUs (AMD EPYC, Intel Xeon).", "HSE06 single point, 4 runs (173 atoms): 693 to 2,666 s each on 16 vCPUs (AMD EPYC, Intel Xeon)."]}